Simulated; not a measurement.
{"material": "monolayer GeSe on Cr(110)", "family": "contacts to monolayer semiconductors", "design": {"channel": "GeSe", "contact": "Cr", "face": null}, "system": "monolayer GeSe on Cr(110)", "channel": "GeSe", "contact": "Cr", "contact_structure": "bcc", "contact_face": "(110)", "method": "One unstrained sheet on a slab of the contact, relaxed in r²SCAN+rVV10 by our DFT code, with 0.1 eV of Gaussian smearing, from a structure that the learned potential PET-MAD had chosen and relaxed. The free sheet's HSE06 band edges, with spin–orbit shifts from r²SCAN in VASP, are placed by the electrostatic potential at the sheet's innermost atoms. The values are the cells' weighted mean.", "check_against_measurements": {"summary": "Against published spectra of 18 monolayers on clean conductors (such as those of Bruix et al.), hole barriers were 0.20 eV off (root mean square, and 0.64 at worst), and the change from one channel to another 0.13 eV off, while three monolayer transistors' electron barriers (Xing et al. and Liu et al.) were 0.16 to 0.63 eV under the calculated ones. The change from one contact to another is much less sure: in those spectra it was 0.23 eV off, no better than predicting no change (0.20), and in devices, mostly of thicker flakes that were calculated as one sheet, it was 0.34 eV off against 0.42, a gain that rests on one laboratory's series, with only 5 of 14 large calculated changes measured at half their size or more. One more measured contact gave no result, as its relaxation didn't settle. A later comparison, with one spectrum each of MoSSe, WSSe, PtTe₂, phosphorene, arsenene and PbI₂ (such as that of Sakano et al.), was worse: their hole barriers were 0.38 eV off (0.73 for phosphorene), and a change of channel 0.41 eV, against 0.73 for predicting none. Beyond those, only the dichalcogenides of Mo and W, PtSe₂, InSe and GaSe were compared. The other properties, the metallic compounds and most of the other contacts weren't.", "properties": {"electron barrier": {"bar": "missed, with an error of 0.23 eV in a change of contact in spectra, against 0.20 for predicting no change, though it met the bar in devices and, over all the spectra, for a change of channel", "least_change_taken_as_resolved": "0.45 eV"}, "hole barrier": {"bar": "missed, with an error of 0.23 eV in a change of contact in spectra, against 0.20 for predicting no change, though it met the bar in devices and, over all the spectra, for a change of channel", "least_change_taken_as_resolved": "0.45 eV"}}, "failed": {"a barrier's change between two contacts, against spectra": "an error in a change of 0.23 eV, against a bar of 0.40 and 0.20 for predicting no change, though it beat that against devices"}}, "limits": "This is an ideal, clean and static contact to an undoped sheet, unlike a metal that is evaporated straight onto one. The free sheet's edges are moved rigidly, which leaves out the contact's screening of the gap and the mixing of their states. Barriers read from transistors can be far lower. Only pure Fe, Co and Ni have spin, and no charge density wave is looked for, though a contact's free top layer can relax into one. The sheet can shift one thin slab's work function by up to about 0.3 eV.", "caution": "Some of these results are doubtful; see the notes after them.", "definitions": "The electron barrier is the sheet's conduction edge less the Fermi level, and the hole barrier the Fermi level less its valence edge. The spacing is between the two facing planes of atoms. The work of separation parts the two without letting either relax.", "free_sheet": {"structure": "puckered", "lattice_A": [3.768, 4.628], "ionisation_energy_eV": 5.114, "electron_affinity_eV": 3.244}, "values": {"electron_barrier_eV": 0.926, "hole_barrier_eV": 0.945, "work_function_of_slab_underside_eV": 4.945, "vacuum_level_change_on_adding_sheet_eV": -0.455, "rigid_work_of_separation_J_per_m2": 4.405, "spacing_between_outer_planes_A": 1.984}, "cells": [{"contact_thickness": "5 planes", "contact_strains": [0.0416, -0.0096], "area_A2": 69.76, "weight": 0.5, "values": {"electron_barrier_eV": 0.923, "hole_barrier_eV": 0.947, "work_function_of_slab_underside_eV": 4.931, "vacuum_level_change_on_adding_sheet_eV": -0.443, "rigid_work_of_separation_J_per_m2": 4.39, "spacing_between_outer_planes_A": 1.986}, "largest_force_eV_per_A": 0.036, "structure_from_learned_potential": {"cell_A": [[-7.537, 0.0, 0.0], [-3.768, -9.256, 0.0], [0.0, 0.0, 27.322]], "symbols": ["Ge", "Ge", "Se", "Se", "Ge", "Ge", "Se", "Se", "Ge", "Ge", "Se", "Se", "Ge", "Ge", "Se", "Se", "Cr", "Cr", "Cr", "Cr", "Cr", "Cr", "Cr", "Cr", "Cr", "Cr", "Cr", "Cr", "Cr", "Cr", "Cr", "Cr", "Cr", "Cr", "Cr", "Cr", "Cr", "Cr", "Cr", "Cr", "Cr", "Cr", "Cr", "Cr", "Cr", "Cr", "Cr", "Cr", "Cr", "Cr", "Cr", "Cr", "Cr", "Cr", "Cr", "Cr", "Cr", "Cr", "Cr", "Cr", "Cr", "Cr", "Cr", "Cr", "Cr", "Cr", "Cr", "Cr", "Cr", "Cr", "Cr", "Cr", "Cr", "Cr", "Cr", "Cr"], "positions_A": [[-12.484, -4.316, 16.931], [-11.006, -1.862, 19.539], [-12.833, -3.581, 19.218], [-11.008, -1.878, 16.825], [-8.578, -5.19, 16.981], [-6.988, -1.225, 19.531], [-8.983, -3.107, 20.249], [-8.011, -2.674, 16.808], [-8.791, 0.442, 16.683], [-7.853, 2.657, 19.8], [-9.032, 0.424, 19.04], [-7.337, 2.937, 17.156], [-6.311, -0.571, 16.928], [-4.232, 3.877, 19.503], [-5.647, 1.966, 20.322], [-4.166, 1.332, 16.71], [-8.486, -3.906, 14.827], [-6.599, -2.308, 14.905], [-4.66, -0.771, 15.041], [-9.438, -7.735, 14.836], [-7.5, -6.167, 14.925], [-5.749, -4.656, 14.774], [-3.781, -3.147, 14.868], [-1.858, -1.547, 15.086], [0.129, 0.017, 14.789], [-6.529, -8.408, 14.844], [-4.681, -6.919, 14.967], [-2.833, -5.36, 14.943], [-2.355, -3.471, 12.926], [-8.008, -1.928, 12.926], [-6.124, -0.386, 12.926], [-3.297, -7.328, 12.926], [-8.95, -5.785, 12.926], [-7.066, -4.242, 12.926], [-5.181, -2.7, 12.926], [-3.297, -1.157, 12.926], [-5.181, -8.87, 12.926], [-8.008, -8.099, 12.926], [-6.124, -6.556, 12.926], [-4.239, -5.014, 12.926], [-3.768, -3.085, 10.911], [-1.884, -1.543, 10.911], [-3.768, -9.256, 10.911], [-4.71, -6.942, 10.911], [-2.826, -5.399, 10.911], [-8.479, -3.857, 10.911], [-6.594, -2.314, 10.911], [-4.71, -0.771, 10.911], [-6.594, -8.484, 10.911], [-9.421, -7.713, 10.911], [-7.537, -6.17, 10.911], [-5.652, -4.628, 10.911], [-5.181, -2.7, 8.899], [-3.297, -1.157, 8.899], [-5.181, -8.87, 8.899], [-6.124, -6.556, 8.899], [-4.239, -5.014, 8.899], [-2.355, -3.471, 8.899], [-8.008, -1.928, 8.899], [-6.124, -0.386, 8.899], [-8.008, -8.099, 8.899], [-3.297, -7.328, 8.899], [-8.95, -5.785, 8.899], [-7.066, -4.242, 8.899], [-6.594, -2.314, 7.0], [-4.71, -0.771, 7.0], [-6.594, -8.484, 7.0], [-7.537, -6.17, 7.0], [-5.652, -4.628, 7.0], [-3.768, -3.085, 7.0], [-1.884, -1.543, 7.0], [-7.537, 0.0, 7.0], [-9.421, -7.713, 7.0], [-4.71, -6.942, 7.0], [-2.826, -5.399, 7.0], [-8.479, -3.857, 7.0]]}, "structure_after_dft": {"cell_A": [[-7.537, 0.0, 0.0], [-3.768, -9.256, 0.0], [0.0, 0.0, 27.322]], "symbols": ["Ge", "Ge", "Se", "Se", "Ge", "Ge", "Se", "Se", "Ge", "Ge", "Se", "Se", "Ge", "Ge", "Se", "Se", "Cr", "Cr", "Cr", "Cr", "Cr", "Cr", "Cr", "Cr", "Cr", "Cr", "Cr", "Cr", "Cr", "Cr", "Cr", "Cr", "Cr", "Cr", "Cr", "Cr", "Cr", "Cr", "Cr", "Cr", "Cr", "Cr", "Cr", "Cr", "Cr", "Cr", "Cr", "Cr", "Cr", "Cr", "Cr", "Cr", "Cr", "Cr", "Cr", "Cr", "Cr", "Cr", "Cr", "Cr", "Cr", "Cr", "Cr", "Cr", "Cr", "Cr", "Cr", "Cr", "Cr", "Cr", "Cr", "Cr", "Cr", "Cr", "Cr", "Cr"], "positions_A": [[-12.571, -4.353, 16.932], [-11.249, -2.003, 19.516], [-13.172, -3.512, 19.109], [-11.063, -1.807, 16.789], [-8.626, -5.126, 16.9], [-6.575, -0.351, 19.385], [-9.722, -3.894, 20.276], [-7.985, -2.533, 16.77], [-8.839, 0.472, 16.704], [-7.466, 3.363, 19.919], [-8.964, 0.373, 19.054], [-7.337, 2.963, 17.131], [-6.218, -0.27, 16.817], [-4.172, 3.793, 19.332], [-5.523, 1.828, 20.246], [-4.063, 1.559, 16.748], [-8.506, -3.894, 14.831], [-6.613, -2.288, 14.842], [-4.71, -0.83, 14.925], [-9.368, -7.743, 14.827], [-7.516, -6.153, 14.858], [-5.72, -4.637, 14.755], [-3.818, -3.146, 14.86], [-1.925, -1.572, 15.003], [0.048, 0.041, 14.794], [-6.554, -8.419, 14.859], [-4.668, -6.932, 14.9], [-2.822, -5.384, 14.899], [-2.355, -3.471, 12.908], [-8.008, -1.928, 12.908], [-6.124, -0.386, 12.908], [-3.297, -7.328, 12.908], [-8.95, -5.785, 12.908], [-7.066, -4.242, 12.908], [-5.181, -2.7, 12.908], [-3.297, -1.157, 12.908], [-5.181, -8.87, 12.908], [-8.008, -8.099, 12.908], [-6.124, -6.556, 12.908], [-4.239, -5.014, 12.908], [-3.768, -3.085, 10.934], [-1.884, -1.543, 10.934], [-3.768, -9.256, 10.934], [-4.71, -6.942, 10.934], [-2.826, -5.399, 10.934], [-8.479, -3.857, 10.934], [-6.594, -2.314, 10.934], [-4.71, -0.771, 10.934], [-6.594, -8.484, 10.934], [-9.421, -7.713, 10.934], [-7.537, -6.17, 10.934], [-5.652, -4.628, 10.934], [-5.181, -2.7, 8.938], [-3.297, -1.157, 8.938], [-5.181, -8.87, 8.938], [-6.124, -6.556, 8.938], [-4.239, -5.014, 8.938], [-2.355, -3.471, 8.938], [-8.008, -1.928, 8.938], [-6.124, -0.386, 8.938], [-8.008, -8.099, 8.938], [-3.297, -7.328, 8.938], [-8.95, -5.785, 8.938], [-7.066, -4.242, 8.938], [-6.594, -2.314, 7.051], [-4.71, -0.771, 7.051], [-6.594, -8.484, 7.051], [-7.537, -6.17, 7.051], [-5.652, -4.628, 7.051], [-3.768, -3.085, 7.051], [-1.884, -1.543, 7.051], [-7.537, 0.0, 7.051], [-9.421, -7.713, 7.051], [-4.71, -6.942, 7.051], [-2.826, -5.399, 7.051], [-8.479, -3.857, 7.051]]}}, {"contact_thickness": "6 planes", "contact_strains": [0.0416, -0.0096], "area_A2": 69.76, "weight": 0.5, "values": {"electron_barrier_eV": 0.929, "hole_barrier_eV": 0.942, "work_function_of_slab_underside_eV": 4.96, "vacuum_level_change_on_adding_sheet_eV": -0.466, "rigid_work_of_separation_J_per_m2": 4.42, "spacing_between_outer_planes_A": 1.982}, "largest_force_eV_per_A": 0.032, "structure_from_learned_potential": {"cell_A": [[-7.537, 0.0, 0.0], [-3.768, -9.256, 0.0], [0.0, 0.0, 29.309]], "symbols": ["Ge", "Ge", "Se", "Se", "Ge", "Ge", "Se", "Se", "Ge", "Ge", "Se", "Se", "Ge", "Ge", "Se", "Se", "Cr", "Cr", "Cr", "Cr", "Cr", "Cr", "Cr", "Cr", "Cr", "Cr", "Cr", "Cr", "Cr", "Cr", "Cr", "Cr", "Cr", "Cr", "Cr", "Cr", "Cr", "Cr", "Cr", "Cr", "Cr", "Cr", "Cr", "Cr", "Cr", "Cr", "Cr", "Cr", "Cr", "Cr", "Cr", "Cr", "Cr", "Cr", "Cr", "Cr", "Cr", "Cr", "Cr", "Cr", "Cr", "Cr", "Cr", "Cr", "Cr", "Cr", "Cr", "Cr", "Cr", "Cr", "Cr", "Cr", "Cr", "Cr", "Cr", "Cr", "Cr", "Cr", "Cr", "Cr", "Cr", "Cr", "Cr", "Cr", "Cr", "Cr", "Cr", "Cr"], "positions_A": [[-12.462, -4.349, 18.93], [-11.009, -1.882, 21.536], [-12.834, -3.608, 21.209], [-11.012, -1.872, 18.83], [-8.547, -5.166, 18.981], [-6.998, -1.28, 21.493], [-9.008, -3.146, 22.268], [-7.994, -2.656, 18.812], [-8.793, 0.45, 18.68], [-7.828, 2.621, 21.809], [-9.026, 0.41, 21.037], [-7.317, 2.917, 19.168], [-6.283, -0.547, 18.928], [-4.242, 3.853, 21.504], [-5.627, 1.904, 22.309], [-4.164, 1.337, 18.71], [-8.502, -3.9, 16.828], [-6.601, -2.297, 16.903], [-4.651, -0.77, 17.035], [-9.442, -7.736, 16.842], [-7.506, -6.166, 16.926], [-5.752, -4.654, 16.778], [-3.789, -3.147, 16.882], [-1.858, -1.545, 17.095], [0.135, 0.015, 16.794], [-6.53, -8.405, 16.843], [-4.684, -6.91, 16.975], [-2.835, -5.356, 16.95], [-2.355, -3.471, 14.929], [-8.008, -1.928, 14.929], [-6.124, -0.386, 14.929], [-3.297, -7.328, 14.929], [-8.95, -5.785, 14.929], [-7.066, -4.242, 14.929], [-5.181, -2.7, 14.929], [-3.297, -1.157, 14.929], [-5.181, -8.87, 14.929], [-8.008, -8.099, 14.929], [-6.124, -6.556, 14.929], [-4.239, -5.014, 14.929], [-3.768, -3.085, 12.917], [-1.884, -1.543, 12.917], [-3.768, -9.256, 12.917], [-4.71, -6.942, 12.917], [-2.826, -5.399, 12.917], [-8.479, -3.857, 12.917], [-6.594, -2.314, 12.917], [-4.71, -0.771, 12.917], [-6.594, -8.484, 12.917], [-9.421, -7.713, 12.917], [-7.537, -6.17, 12.917], [-5.652, -4.628, 12.917], [-5.181, -2.7, 10.909], [-3.297, -1.157, 10.909], [-5.181, -8.87, 10.909], [-6.124, -6.556, 10.909], [-4.239, -5.014, 10.909], [-2.355, -3.471, 10.909], [-8.008, -1.928, 10.909], [-6.124, -0.386, 10.909], [-8.008, -8.099, 10.909], [-3.297, -7.328, 10.909], [-8.95, -5.785, 10.909], [-7.066, -4.242, 10.909], [-6.594, -2.314, 8.898], [-4.71, -0.771, 8.898], [-6.594, -8.484, 8.898], [-7.537, -6.17, 8.898], [-5.652, -4.628, 8.898], [-3.768, -3.085, 8.898], [-1.884, -1.543, 8.898], [-7.537, 0.0, 8.898], [-9.421, -7.713, 8.898], [-4.71, -6.942, 8.898], [-2.826, -5.399, 8.898], [-8.479, -3.857, 8.898], [-8.008, -1.928, 7.0], [-6.124, -0.386, 7.0], [-8.008, -8.099, 7.0], [-8.95, -5.785, 7.0], [-7.066, -4.242, 7.0], [-5.181, -2.7, 7.0], [-3.297, -1.157, 7.0], [-5.181, -8.87, 7.0], [-3.297, -7.328, 7.0], [-6.124, -6.556, 7.0], [-4.239, -5.014, 7.0], [-2.355, -3.471, 7.0]]}, "structure_after_dft": {"cell_A": [[-7.537, 0.0, 0.0], [-3.768, -9.256, 0.0], [0.0, 0.0, 29.309]], "symbols": ["Ge", "Ge", "Se", "Se", "Ge", "Ge", "Se", "Se", "Ge", "Ge", "Se", "Se", "Ge", "Ge", "Se", "Se", "Cr", "Cr", "Cr", "Cr", "Cr", "Cr", "Cr", "Cr", "Cr", "Cr", "Cr", "Cr", "Cr", "Cr", "Cr", "Cr", "Cr", "Cr", "Cr", "Cr", "Cr", "Cr", "Cr", "Cr", "Cr", "Cr", "Cr", "Cr", "Cr", "Cr", "Cr", "Cr", "Cr", "Cr", "Cr", "Cr", "Cr", "Cr", "Cr", "Cr", "Cr", "Cr", "Cr", "Cr", "Cr", "Cr", "Cr", "Cr", "Cr", "Cr", "Cr", "Cr", "Cr", "Cr", "Cr", "Cr", "Cr", "Cr", "Cr", "Cr", "Cr", "Cr", "Cr", "Cr", "Cr", "Cr", "Cr", "Cr", "Cr", "Cr", "Cr", "Cr"], "positions_A": [[-12.561, -4.385, 18.914], [-11.262, -2.002, 21.491], [-13.176, -3.513, 21.078], [-11.06, -1.79, 18.772], [-8.631, -5.125, 18.9], [-6.563, -0.352, 21.371], [-9.729, -3.89, 22.266], [-7.984, -2.526, 18.758], [-8.837, 0.468, 18.7], [-7.469, 3.358, 21.924], [-8.955, 0.361, 21.051], [-7.323, 2.941, 19.131], [-6.205, -0.265, 18.806], [-4.174, 3.8, 21.333], [-5.521, 1.825, 22.245], [-4.053, 1.58, 18.751], [-8.504, -3.9, 16.831], [-6.603, -2.289, 16.84], [-4.72, -0.846, 16.91], [-9.366, -7.75, 16.827], [-7.517, -6.15, 16.85], [-5.722, -4.634, 16.742], [-3.816, -3.157, 16.867], [-1.918, -1.574, 16.991], [0.048, 0.046, 16.791], [-6.558, -8.413, 16.86], [-4.671, -6.934, 16.899], [-2.827, -5.378, 16.9], [-2.355, -3.471, 14.892], [-8.008, -1.928, 14.892], [-6.124, -0.386, 14.892], [-3.297, -7.328, 14.892], [-8.95, -5.785, 14.892], [-7.066, -4.242, 14.892], [-5.181, -2.7, 14.892], [-3.297, -1.157, 14.892], [-5.181, -8.87, 14.892], [-8.008, -8.099, 14.892], [-6.124, -6.556, 14.892], [-4.239, -5.014, 14.892], [-3.768, -3.085, 12.923], [-1.884, -1.543, 12.923], [-3.768, -9.256, 12.923], [-4.71, -6.942, 12.923], [-2.826, -5.399, 12.923], [-8.479, -3.857, 12.923], [-6.594, -2.314, 12.923], [-4.71, -0.771, 12.923], [-6.594, -8.484, 12.923], [-9.421, -7.713, 12.923], [-7.537, -6.17, 12.923], [-5.652, -4.628, 12.923], [-5.181, -2.7, 10.937], [-3.297, -1.157, 10.937], [-5.181, -8.87, 10.937], [-6.124, -6.556, 10.937], [-4.239, -5.014, 10.937], [-2.355, -3.471, 10.937], [-8.008, -1.928, 10.937], [-6.124, -0.386, 10.937], [-8.008, -8.099, 10.937], [-3.297, -7.328, 10.937], [-8.95, -5.785, 10.937], [-7.066, -4.242, 10.937], [-6.594, -2.314, 8.948], [-4.71, -0.771, 8.948], [-6.594, -8.484, 8.948], [-7.537, -6.17, 8.948], [-5.652, -4.628, 8.948], [-3.768, -3.085, 8.948], [-1.884, -1.543, 8.948], [-7.537, 0.0, 8.948], [-9.421, -7.713, 8.948], [-4.71, -6.942, 8.948], [-2.826, -5.399, 8.948], [-8.479, -3.857, 8.948], [-8.008, -1.928, 7.055], [-6.124, -0.386, 7.055], [-8.008, -8.099, 7.055], [-8.95, -5.785, 7.055], [-7.066, -4.242, 7.055], [-5.181, -2.7, 7.055], [-3.297, -1.157, 7.055], [-5.181, -8.87, 7.055], [-3.297, -7.328, 7.055], [-6.124, -6.556, 7.055], [-4.239, -5.014, 7.055], [-2.355, -3.471, 7.055]]}}], "notes_on_the_results": {"notes": ["a bond in the sheet has changed by over 10%, so the barriers only say where the free sheet's edges would lie"]}, "run_times": ["starting structure from the learned potential PET-MAD, 2 runs (76 to 88 atoms): 96 to 114 s each on 16 vCPUs (AMD EPYC).", "r²SCAN+rVV10 relaxation in our DFT code, 4 runs (76 to 88 atoms): 388 to 2,998 s each on 16 vCPUs (AMD EPYC, Intel Xeon).", "r²SCAN+rVV10 single point in our DFT code, 2 runs (76 to 88 atoms): 146 to 152 s each on 60 vCPUs (AMD EPYC).", "r²SCAN+rVV10 single points on the whole and its two parts in our DFT code, 2 runs (76 to 88 atoms): 293 to 349 s each on 16 vCPUs (AMD EPYC)."]}